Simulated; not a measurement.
{"formula": "Ti8CO4", "space_group": "P-4m2", "property": "phonon-limited electrical resistivity", "method": {"name": "An attempt at harmonic phonons and their coupling to the electrons by linear response in r²SCAN, without spin–orbit coupling", "program": "dft", "known_error": "In our tests, several metals that have been made had an imaginary phonon in PBEsol, and of the 48 that didn't, three had one in r²SCAN."}, "structure": {"cell": {"a": 4.23, "c": 8.37}, "sites": [["Ti", "2e", 0, 0, 0.2499], ["Ti", "2f", 0.5, 0.5, 0.2564], ["Ti", "2g", 0, 0.5, 0.0033], ["Ti", "2g", 0, 0.5, 0.5003], ["C", "1a", 0, 0, 0], ["O", "1b", 0.5, 0.5, 0], ["O", "1c", 0.5, 0.5, 0.5], ["O", "2g", 0, 0.5, 0.2509]], "relaxed_in": "r²SCAN", "starting_structure": "a calculated one, made by putting other elements into a structure from the Materials Project or the Crystallography Open Database and relaxing it with the learned potential PET-OMat"}, "values": {"resistivity_300K_microohm_cm": null}, "ground_state": {"method": "r²SCAN", "program": "dft", "energy_above_hull_meV_per_atom": 106, "magnetic_order": "none"}, "notes_on_the_results": {"notes": ["No value is given. In r²SCAN it has an imaginary harmonic phonon, of 9.2i meV at Γ. The crystal may distort, or be held by its atoms' own motion, or the functional may be wrong. In that phonon, Ti has 49% of the atoms' mean square displacement and O 48%. That displacement is 100% along c. Of the mean square motion between Ti and its nearest neighbours (O and C), 1% is along the bonds and the rest across them."]}, "run_times": {"this_property": ["r²SCAN single point, 2 runs (13 atoms): 11 s (64 k-points) and 37 s (576 k-points) on 4 vCPUs (Intel Xeon).", "r²SCAN relaxation (13 atoms, 294 k-points, 2 steps): 11 s on 16 vCPUs (Intel Xeon).", "r²SCAN DFPT electron–phonon coupling with its ground state, Boltzmann resistivity and Eliashberg equations, stopped early after an imaginary phonon (13 atoms, 216 k-points, 8-point q-mesh): 6.7 min on 60 vCPUs (Intel Xeon).", "Together these used 6.8 vCPU-hours."]}}